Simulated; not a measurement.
{"formula": "BaCa2Ge4", "space_group": "Immm", "property": "Bader charges", "method": {"name": "r²SCAN, with Bader's analysis of the density", "program": "our DFT code", "known_error": "In our tests on over 100 crystals, our DFT code's and VASP's mean charges of an element differed by 0.01 e in the median, and by about 0.3 e at most, in perchlorates, where our DFT code's match a calculation with all the electrons."}, "notes": ["Sites are numbered by element in the order of the structure's list, and are given only where an element's atoms differ by 0.05 e or more.", "A Bader charge is not an oxidation state: in a salt it's usually smaller, and in an alloy it also counts how the atoms share the space.", "Our own script averages the atoms' charges, and gives any maximum of the density on a bond between two like atoms of a non-metal or metalloid to those atoms.", "Electrons between the atoms, as in an electride, count as an atom's unless the density has a maximum there."], "values": {"mean_charges_e": {"Ba": 1.21, "Ca": 1.36, "Ge": -0.98}, "charges_of_unlike_sites_e": {"Ge1": -0.81, "Ge2": -1.16}, "mean_basin_volumes_Å3": {"Ba": 27.1, "Ca": 15.5, "Ge": 31.2}}, "structure": {"cell": {"a": 4.118, "b": 4.748, "c": 18.721}, "sites": [["Ba", "2a", 0, 0, 0], ["Ca", "4j", 0.5, 0, 0.1828], ["Ge", "4i", 0, 0, 0.4253], ["Ge", "4j", 0.5, 0, 0.3451]], "relaxed_in": "r²SCAN", "starting_structure": "a calculated one from the Alexandria database"}, "ground_state": {"method": "r²SCAN", "program": "our DFT code", "energy_above_hull_meV_per_atom": 41, "magnetic_order": "none"}, "run_times": {"this_property": ["Our DFT code, r²SCAN single point with Bader charges (7 atoms, 512 k-points): 24 s on 4 vCPUs (AMD EPYC)."]}}